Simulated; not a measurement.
{"formula": "YAg2ScSe4", "space_group": "P2/m", "property": "band gap", "method": {"name": "HSE06, without phonons or spin–orbit coupling, but for the values that name the coupling", "program": "dft", "known_error": "In our tests on 80 compounds of Cu or Ag, HSE06 missed the measured gap by 0.35 eV on average, and was usually too narrow."}, "notes": ["Coordinates of k are in the reciprocal axes of the conventional cell."], "structure": {"cell": {"a": 6.958, "b": 4.046, "c": 7.006, "beta": 110.24}, "sites": [["Ag", "1a", 0, 0, 0], ["Ag", "1f", 0, 0.5, 0.5], ["Y", "1e", 0.5, 0.5, 0], ["Sc", "1g", 0.5, 0, 0.5], ["Se", "2m", 0.2606, 0, 0.7401], ["Se", "2n", 0.2645, 0.5, 0.2625]], "relaxed_in": "r²SCAN", "starting_structure": "a calculated one from the Alexandria database"}, "values": {"band_gap_eV": 2.08, "gap_type": "indirect", "valence_top_at": "zone-boundary point k = (0.5, 0, 0)", "conduction_bottom_at": "zone-boundary point k = (0.5, 0.5, −0.5)", "least_direct_gap_eV": 2.21, "least_direct_gap_at": "zone-boundary point k = (0.5, 0, 0)", "band_gap_with_spin_orbit_eV": 2.01}, "ground_state": {"method": "r²SCAN", "program": "dft", "energy_above_hull_meV_per_atom": 49, "band_gap_eV": 1.45, "magnetic_order": "none"}, "notes_on_the_results": {"notes": ["The gap with spin–orbit coupling is HSE06's, less the 0.07 eV that the coupling takes from the gap in r²SCAN on this structure."]}, "run_times": {"this_property": ["HSE06 single point with band energies (8 atoms, 80 k-points, bands at 9 k-points): 24 s on 16 vCPUs (AMD EPYC).", "r²SCAN+SOC single point with band energies (8 atoms, 54 k-points, with a search for the band edges over many further k-points): 11 s on 16 vCPUs (AMD EPYC).", "Together these used 9.3 vCPU-minutes.", "Of these, the runs added for a study of the band edges with spin–orbit coupling (methods run: r²SCAN+SOC) used 2.9 vCPU-minutes.", "A calculation may also rest on runs that weren't added for it."]}}